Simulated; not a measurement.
{"film": "amorphous In–Zn oxide (In:Zn = 1:5)", "defect": "one added H", "method": "Plane-wave PAW DFT in VASP 6.6.1, with the potentials In_d, Ga_d_GW, Zn, O and H, at 450 eV, in a periodic amorphous cell of about 72 metal atoms, made self-consistent at the one k-point (¼, ¼, ¼). Each run begins with a rough one in PBEsol, which in a charged cell gives a BRMIX warning, as it starts from neutral atoms. Every run is a single point at a structure that r²SCAN relaxed in our DFT code, in a cell that a learned potential had quenched. A defect's structure is a minimum from a search about one site. It needn't be the lowest there, nor its charge the stable one. The cell has one defect for about 100 O, and a uniform background cancels any charge. Its O are matched to the perfect film's by the least movement, which also names any vacant site, and a distance from the defect is from the nearest of that site and its H. r²SCAN and LAK are meta-GGAs, and HSE06 is a screened hybrid. A quadrupole coupling, as NMR sees it, is C_Q = eQV_zz/h, where V_zz is the largest principal value in size of the electric field gradient at the nucleus, with the atoms at rest and no spin. η is that tensor's asymmetry, from 0 to 1, and near 1 the sign of C_Q means little. Q is 2.85783 for ²H, −25.58 for ¹⁷O, 772 for ¹¹⁵In, 107 for ⁷¹Ga and 122 for ⁶⁷Zn, in mb (Pyykkö, Mol. Phys. 116, 1328, 2018), the last good to 8%. The cores are frozen, so their polarisation is left out. The atoms described are any H, any hydroxyl's O, the nearest metal to any H on metal and, where electrons are trapped, the nearby metal or pair of metals whose spheres gain most s electrons in r²SCAN. Beside an H, those must also match the metals that hold the electrons in our DFT code. If that leaves no O or no metal, the most changed one is added, which is that within 4 Å whose 1s level the defect moves most, up or down. In, Ga and Zn count as bonded to O within 2.65, 2.35 and 2.5 Å, and to H within 2.45, 2.2 and 2.25, and H to O within 1.3.", "film's_making": "The film is modelled by 6 cubic, periodic and stoichiometric cells of 150 atoms, with no surface and no hydrogen of their own. A learned potential cooled each from a melt, at 30 K/ps from 1,900 to 700 K, at no pressure. Most compositions were cooled more slowly, but those like this one then tend to crystallise. 2 more of this film's cells were dropped for beginning to crystallise. r²SCAN relaxed the cells to zero pressure, though a cube keeps a shear stress of about 1 GPa, and aged them: it put a vacancy (neutral, and +2) or a proton at each O, or a hydride beside each metal atom, relaxed, undid that and relaxed again, and kept any form that was over 0.04 eV lower with no O–O or metal–metal bond. A wider search can still find lower ones. A sputtered or ALD film isn't made so, and its structure may differ.", "known_errors": "Against PySCF's r²SCAN with all electrons in 11 small molecules, the gradients at In, Ga and Zn were on average 10 to 12% too small with the usual potentials, and 2 to 4% with semicore ones, which free the next s and p shells. With either they were about 4% too small at O, and 3% too large at H. In four cells of amorphous InGaZnO₄, semicore potentials raised In's by 10%, Ga's by 9% and Zn's by 4%. No value here is corrected for that. In five defects' cells with the usual potentials, a cutoff of 600 eV or four k-points moved an element's in r²SCAN by under 1% on average. No larger cell was tried, and no second code has repeated a film.", "lab_check": "Against seven measured couplings of Zn, Ga and O in crystalline oxides and hydroxides, r²SCAN's median miss was 20%, which misses our bar of 15%, LAK's 20% and HSE06's 18%. r²SCAN's were 20 to 26% too small at three Ga, 43% at the one Zn, and up to 17% too large at three O. With semicore potentials, which we tried afterwards, its median miss was 18%. We found none at In or H, or in a film.", "series": "Quadrupole couplings: added H atoms in amorphous In–Zn oxide (In:Zn = 1:5)", "cell": {"name": "cell 1, site 131", "atoms_with_no_defect": "In12 Zn60 O78", "side_Å": 12.31, "film's_density_g/cm³": 5.92}, "charge": "−1", "hydrogen_is": "a hydroxyl", "atoms_within_4_Å_of_the_defect_or_described_below,_by_their_numbers_in_this_cell,_xyz_in_Å": "H 150: 0.00 0.00 0.00; O 133: 0.70 0.53 -0.40; Zn 52: 0.50 0.21 -2.34; Zn 26: 2.36 0.15 0.56; O 76: -0.20 -1.25 2.08; Zn 58: -1.89 -0.26 1.73; O 128: -2.36 -1.06 -0.01; Zn 62: -1.22 -2.35 -0.97; O 119: -1.13 1.45 -2.17; O 131: -1.01 1.33 2.34; Zn 47: 0.31 2.46 1.53; O 109: -0.20 -1.58 -2.50; Zn 35: -2.66 0.34 -1.37; O 82: 1.88 1.30 2.03; Zn 12: 1.06 -2.59 1.33; Zn 68: -0.13 2.93 -1.34; O 145: 2.67 -1.82 0.67; In 9: 0.75 0.11 3.30; O 90: -0.13 -3.52 0.13; O 84: 0.57 3.84 0.27; O 140: 3.85 0.99 -0.27; In 2: 3.73 0.11 -2.30; Zn 38: 3.22 -2.39 -1.17", "about_this_form": ["In r²SCAN this form's highest filled level lies over the conduction edge or within 0.3 eV of it, so in a larger cell the band may take its electrons.", "Its H is bonded as at charge +1, and metals nearby trap the two further electrons. Except in Ga-rich films with no In, such forms nearly always lie over their site's form at +1 in HSE06, even with the Fermi level at the conduction edge.", "The film doesn't go back once this defect is undone, so its changes include a lasting rearrangement."], "nuclei": [{"nucleus": "²H of atom 150", "is": "a hydroxyl's H", "neighbours_(and_how_many_O_each_metal_has)": "nearest O at 0.967 and 2.44 Å; its O has Zn at 1.96 Å (4 O), Zn at 1.97 Å (4 O)", "C_Q_MHz": {"r²SCAN": 0.3, "LAK": 0.301, "HSE06": 0.302}, "η": {"r²SCAN": 0.03, "LAK": 0.03, "HSE06": 0.02}}, {"nucleus": "¹⁷O of atom 133", "is": "a hydroxyl's O", "neighbours_(and_how_many_O_each_metal_has)": "Zn at 1.96 Å (4 O), Zn at 1.97 Å (4 O); H at 0.967 Å", "from_the_defect_Å": 0.97, "in_the_perfect_film": "Zn at 1.94 Å (4 O), Zn at 1.98 Å (4 O), Zn at 2.09 Å (4 O), In at 2.17 Å (5 O)", "moved_from_there_Å": 2.08, "in_the_perfect_film_in_r²SCAN": {"C_Q_MHz": -2.92, "η": 0.5}, "C_Q_MHz": {"r²SCAN": -6.98, "LAK": -7.35, "HSE06": -7.04}, "η": {"r²SCAN": 0.32, "LAK": 0.26, "HSE06": 0.33}}, {"nucleus": "¹¹⁵In of atom 2", "is": "a metal with a share of the trapped electrons", "neighbours": "O at 2.17, 2.22 and 2.27 Å; nearest metal Zn at 2.80 Å", "from_the_defect_Å": 4.38, "in_the_perfect_film": "O at 2.08, 2.16, 2.17, 2.20 and 2.22 Å; nearest metal Zn at 2.84 Å", "moved_from_there_Å": 1.49, "s_electrons_gained_in_r²SCAN": 0.22, "in_the_perfect_film_in_r²SCAN": {"C_Q_MHz": 288, "η": 0.33}, "C_Q_MHz": {"r²SCAN": -322, "LAK": -331, "HSE06": -348}, "η": {"r²SCAN": 0.39, "LAK": 0.37, "HSE06": 0.38}}, {"nucleus": "⁶⁷Zn of atom 38", "is": "a metal with a share of the trapped electrons", "neighbours": "O at 1.97, 1.98 and 2.00 Å; nearest metal In at 2.80 Å", "from_the_defect_Å": 4.17, "in_the_perfect_film": "O at 1.99, 2.00, 2.03 and 2.09 Å; nearest metal Zn at 2.95 Å", "moved_from_there_Å": 0.19, "s_electrons_gained_in_r²SCAN": 0.06, "in_the_perfect_film_in_r²SCAN": {"C_Q_MHz": 28.5, "η": 0.36}, "C_Q_MHz": {"r²SCAN": 16.3, "LAK": 16.3, "HSE06": 16.3}, "η": {"r²SCAN": 0.63, "LAK": 0.63, "HSE06": 0.65}}], "other_atoms_within_4_Å": {"columns": "the atom (and its neighbours), its distance from the defect in Å, C_Q in MHz in the perfect film in r²SCAN, the same here in r²SCAN, LAK and HSE06, and η here in r²SCAN", "rows": ["Zn 52 (4 O) 2.40 26.6 20.9 21.3 21.1 0.39", "Zn 26 (4 O) 2.43 31.0 13.7 14.0 14.0 0.50", "O 76 (InZn3) 2.44 -2.26 -2.39 -2.28 -2.55 0.93", "Zn 58 (4 O) 2.58 26.4 24.9 25.3 25.3 0.62", "O 128 (Zn4) 2.59 2.79 2.77 2.59 2.86 0.31", "Zn 62 (4 O) 2.82 11.6 10.4 10.6 10.5 0.14", "O 119 (Zn5, was Zn4) 2.85 1.54 -2.50 2.44 -2.50 0.96", "O 131 (InZn3) 2.87 -2.03 -2.43 -2.32 -2.47 0.45", "Zn 47 (4 O) 2.92 -29.0 -28.4 -28.7 -30.0 0.89", "O 109 (Zn4) 2.96 -1.38 1.61 1.53 1.67 0.98", "Zn 35 (4 O) 3.01 8.2 8.7 8.8 9.1 0.60", "O 82 (InZn3) 3.06 -1.95 1.51 1.39 1.60 0.48", "Zn 12 (4 O) 3.10 16.9 17.4 17.8 17.9 0.54", "Zn 68 (4 O) 3.22 29.3 28.0 28.6 28.4 0.86", "O 145 (Zn4) 3.30 -1.17 1.13 1.06 1.10 0.53", "In 9 (5 O) 3.38 -221 247 246 260 0.95", "O 90 (Zn4) 3.52 0.76 0.81 0.79 0.84 0.75", "O 84 (InZn3) 3.89 5.26 5.57 5.19 5.81 0.12", "O 140 (InZn3) 3.98 2.49 -1.64 -1.49 -1.66 0.33"]}, "run_times": ["r²SCAN ground state, with core levels and field gradients, in VASP, 2 runs (150 to 151 atoms): 355 to 479 s each on 16 vCPUs (AMD EPYC).", "LAK ground state, with core levels and field gradients, in VASP (151 atoms): 513 s on 16 vCPUs (Intel Xeon).", "HSE06 ground state, with core levels and field gradients, in VASP (151 atoms): 2,295 s on 16 vCPUs (AMD EPYC)."]}